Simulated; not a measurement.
{"formula": "InAl2P3", "space_group": "Cc", "property": "Seebeck coefficient against doping and temperature", "of": {"carriers": "holes"}, "method": {"name": "Boltzmann equation at a constant relaxation time, on r²SCAN's bands with spin–orbit coupling", "program": "The DFT code and BoltzTraP2 26.3.1"}, "notes": ["BoltzTraP2 interpolated the bands from 527 k-points that symmetry leaves distinct, and misses further points near the edges by about 2 meV.", "Each mass is that of one parabolic band with as many holes and the same conductivity or Seebeck coefficient.", "The values without an axis are for grains of all orientations side by side. In so low a symmetry the axes are the conductivity's principal ones, which are found anew at each doping and temperature.", "While one sign of carrier conducts, the coefficient depends on how the relaxation time changes with energy, and not on its length. The second set of values has scattering in proportion to the density of states, which in doped crystals missed measurements by more, nearly always falling short, and sometimes had the wrong sign.", "The highest power factor is sought among the dopings of 10¹⁷ to 10²¹ per cm³ that give the coefficient the carriers' own sign, and leave the Fermi level within 0.5 eV of the gap.", "Doping only moves the Fermi level in the static crystal's bands, which is crude at 10²¹ per cm³. Phonon drag and polarons are left out, and whether the crystal can be so doped or so heated isn't calculated.", "The remaining notes are on the crystal's structure and ground state.", "The gap in r²SCAN is typically 20 to 30% too narrow, by our tests."], "caution": "Some of these results are doubtful; see the notes after them.", "structure": {"cell": {"a": 6.87, "b": 11.917, "c": 6.865, "beta": 109.34}, "sites": [["In", "4a", 0, 0.0863, 0], ["Al", "4a", 0.0002, 0.4172, 1], ["Al", "4a", 0.0007, 0.2535, 0.5006], ["P", "4a", 0.1067, 0.4179, 0.3672], ["P", "4a", 0.1331, 0.2609, 0.869], ["P", "4a", 0.137, 0.093, 0.3906]], "relaxed_in": "r²SCAN", "starting_structure": "a calculated one from the Alexandria database"}, "values": {"net_doping_per_cm3": [1e+18, 1e+19, 1e+20, 1e+21], "seebeck_coefficient_microvolt_per_K": {"300 K": [566, 371, 194, 64], "600 K": [675, 477, 284, 113], "900 K": [727, 528, 332, 147]}, "seebeck_coefficient_with_scattering_by_density_of_states_microvolt_per_K": {"300 K": [456, 267, 124, 41], "600 K": [595, 398, 216, 78], "900 K": [662, 465, 272, 106]}, "seebeck_coefficient_by_axis_microvolt_per_K": {"best conducting": {"300 K": [548, 354, 182, 62], "600 K": [663, 466, 274, 109], "900 K": [718, 520, 324, 141]}, "second": {"300 K": [572, 376, 196, 65], "600 K": [677, 479, 286, 115], "900 K": [730, 532, 335, 151]}, "third": {"300 K": [598, 401, 214, 66], "600 K": [690, 492, 296, 115], "900 K": [735, 537, 339, 149]}}, "conductivity_over_relaxation_time_1e18_per_ohm_m_s": {"300 K": [0.041, 0.41, 4.1, 41], "600 K": [0.041, 0.41, 4.1, 40], "900 K": [0.039, 0.39, 3.9, 38]}, "conductivity_over_relaxation_time_by_axis_1e18_per_ohm_m_s": {"best conducting": {"300 K": [0.058, 0.58, 5.4, 47], "600 K": [0.051, 0.51, 5.0, 46], "900 K": [0.047, 0.47, 4.7, 43]}, "second": {"300 K": [0.039, 0.39, 3.9, 40], "600 K": [0.039, 0.39, 3.9, 39], "900 K": [0.039, 0.39, 3.9, 38]}, "third": {"300 K": [0.027, 0.27, 3.0, 35], "600 K": [0.032, 0.32, 3.2, 34], "900 K": [0.032, 0.33, 3.3, 33]}}, "fermi_level_below_the_valence_band_top_eV": {"300 K": [-0.09, -0.03, 0.04, 0.19], "600 K": [-0.25, -0.13, -0.01, 0.18], "900 K": [-0.44, -0.26, -0.08, 0.16]}, "conductivity_mass_in_electron_masses": {"300 K": [0.68, 0.68, 0.69, 0.69], "600 K": [0.69, 0.69, 0.69, 0.71], "900 K": [0.71, 0.71, 0.72, 0.75]}, "seebeck_mass_in_electron_masses": {"300 K": [1.8, 1.8, 2.0, 2.2], "600 K": [2.0, 2.0, 2.1, 2.1], "900 K": [2.0, 2.0, 2.0, 2.0]}, "highest_power_factor_over_relaxation_time_1e10_W_per_m_K2_s": {"300 K": 19, "600 K": 52, "900 K": 82}, "doping_at_that_power_factor_per_cm3": {"300 K": 4e+20, "600 K": 7e+20, "900 K": 9e+20}, "seebeck_coefficient_at_that_power_factor_microvolt_per_K": {"300 K": 108, "600 K": 141, "900 K": 158}, "gap_of_these_bands_eV": 1.94}, "ground_state": {"method": "r²SCAN", "program": "dft", "energy_above_hull_meV_per_atom": 3, "magnetic_order": "none"}, "notes_on_the_results": {"notes": ["The bands have a gap of 1.94 eV, against a gap of 1.96 eV without spin–orbit coupling.", "Within 0.3 eV of their top, the valence bands have maxima at Γ (one valley), at Γ (one valley, 0.02 eV lower) and at Γ (one valley, 0.09 eV lower)."], "on_the_method": {"known_error": "In our only tests with gaps over 1 eV in r²SCAN, on three oxides and TiCoSb, whose gaps reach 2.2 eV, it fell short of all 14 measured coefficients, typically by a third."}}, "run_times": {"this_property": ["r²SCAN+SOC single point with band energies, 3 runs (12 atoms, 36 k-points): from 23 s (bands at 52 k-points) to 97 s (bands at 260 k-points) on 16 vCPUs (AMD EPYC), summing to 3.5 min.", "BoltzTraP2, band interpolation and Boltzmann transport (12 atoms, 20 bands, 527 irreducible k-points): 7 s on 4 vCPUs (AMD EPYC).", "BoltzTraP2, band interpolation and search for valleys (12 atoms, 20 bands, 527 irreducible k-points): 4 s on 4 vCPUs (AMD EPYC).", "Together these used 56 vCPU-minutes."]}}